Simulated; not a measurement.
{"formula": "CoS2O6F2", "space_group": "P-3", "property": "lattice thermal conductivity", "of": {"temperature_K": 600}, "method": {"name": "the phonons' Boltzmann equation with three-phonon, four-phonon and isotope scattering but none by spins, and wave-like tunnelling between branches, on forces from r²SCAN+U+rVV10", "program": "The DFT code, phono3py 4.13 and FourPhonon 1.3, with our own scripts for the force constants", "known_error": "In our tests near 300 K, some in PBEsol, crystals that were too anharmonic for this method or had imaginary modes came out at 0.3 to 4 times the measured value."}, "notes": ["The crystal is taken as perfectly ordered, and any mixing of its elements on one kind of site, as in a solid solution, would usually lower the conductivity, and greatly if their masses differ widely.", "The forces are those of the ferromagnetic state that was calculated, at 0 K. Heat that the spins carry is left out, and so is their scattering of phonons. That scattering would lower the lattice's part, above all where the spins are disordered. In our test at 300 K, MnF₂, MnO and MnTe, and NiO and Fe₂O₃ with a U, came out at 0.7 to 1.4 times their measured conductivities, but Cr₂O₃ at 3.4 times.", "Wavevectors q are in the reciprocal axes of the conventional cell.", "The remaining notes are on the crystal's structure and ground state.", "In our tests on oxides, the gap in r²SCAN with a U missed measured ones by 0.5 eV on average, and was about as often too wide as too narrow.", "r²SCAN+U+rVV10 can choose the wrong magnetic order, or give one to a crystal that really has none."], "caution": "Some of these results are doubtful; see the notes after them.", "structure": {"cell": {"a": 4.958, "c": 6.661}, "sites": [["Co", "1a", 0, 0, 0], ["S", "2d", "1/3", "2/3", 0.2318], ["O", "6g", 0.0652, 0.3692, 0.1812], ["F", "2d", "1/3", "2/3", 0.4655]], "relaxed_in": "r²SCAN+U+rVV10 (U = 2.3 eV on Co)", "starting_structure": "a guess, made by putting other elements into another crystal's structure, and relaxing or resizing it with learned potentials"}, "values": {"conductivity_W_per_m_K": null}, "ground_state": {"method": "r²SCAN+U+rVV10", "program": "dft", "energy_above_hull_meV_per_atom": 0, "magnetic_order": "ferromagnetic", "kind_of_order_is_decided_in_this_method": false}, "notes_on_the_results": {"notes": ["The conductivity isn't settled, since the calculation gives its phonons a mean width of 9.0% of their frequencies, which is too wide for the method, whose limit is 8%. That width may be the method's error, since the crystal has stiff bonds, with phonons up to 1341 cm⁻¹, and where such bonds swing, as in a molecular ion, this method can overstate four-phonon scattering. Without four-phonon scattering, whose calculated rates are unsure once they are so high, the mean width would be 3.7%. The fitted force constants give no imaginary phonon.", "Much of the heat would pass by tunnelling between modes, which this method overestimates in a crystal of weakly bound layers, chains or molecules. The solution itself came to 1.17 W/(m K), as a mean over directions. That and the figures below may be far off, and count as no values. In our tests, crystals that were too anharmonic mostly came out at 0.4 to 0.9 times their measured conductivities, but CuI at 4 times. The force constants were fitted to the forces in 128 randomly displaced supercells, with Born charges found by perturbation theory with PBEsol+U, on the crystal as relaxed in that, with a U of 3.32 eV on Co.", "By direction, the solution came to 1.47 W/(m K) in the plane of a and b, and 0.58 along c. The lowest isn't settled, since much of it is tunnelling between modes, which this method overestimates across weakly bound layers or chains.", "The heat capacity is 2.74 MJ/(m³ K). In displacements as large as classical thermal motion's, the cubic forces are 18% of the harmonic ones. The strongest bonds set that figure, which says little of a loosely held atom. Over all the modes, most of which carry little heat, the phonons' widths are on average 9.0% of their frequencies, and would be 3.7% without four-phonon scattering. Four-phonon collisions make 38% of the scattering of those that carry the heat.", "Half of the heat is carried by phonons below 54 cm⁻¹, and nine tenths below 225, in a spectrum that reaches 1341 and whose widest gap runs from 855 to 1078. Half is carried by free paths of over 4.5 nm, in modes that hold 1.1% of the heat capacity. Half is carried by phonons that are faster than 2.5 km/s, and half by those that live longer than 1.8 ps. These medians follow whichever modes still carry the heat, so more scattering can raise them.", "By frequency, in steps of 50 cm⁻¹ from zero, the shares of the heat are 47, 33, 4, 3, 5, 3 and 0%, with 5% above 350. By branch, counted from the lowest at each wavevector, the first 6 carry 16, 36, 29, 1, 1 and 0%, and the other 27 together 18%.", "These are the 8 modes with the largest shares of the heat on this mesh of 847 wavevectors, each with its number of equivalent wavevectors, its frequency, speed and lifetime, and their joint share: branch 3 at q = (1/11, 0, 0), ×6, 32 cm⁻¹, 4.6 km/s, 7.8 ps, 7.9%; branch 2 at q = (1/11, 0, 0), ×6, 21 cm⁻¹, 3.1 km/s, 15 ps, 6.9%; branch 3 at q = (1/11, 0, 1/7), ×6, 35 cm⁻¹, 3.6 km/s, 4.3 ps, 2.4%; branch 2 at q = (0, 1/11, 1/7), ×6, 22 cm⁻¹, 2.3 km/s, 8.7 ps, 2.0%; branch 1 at q = (1/11, 0, 0), ×6, 17 cm⁻¹, 2.5 km/s, 5.5 ps, 1.7%; branch 1 at q = (1/11, 0, 1/7), ×6, 23 cm⁻¹, 2.4 km/s, 6.5 ps, 1.6%; branch 2 at q = (1/11, 0, 1/7), ×6, 30 cm⁻¹, 3.0 km/s, 3.7 ps, 1.4%; branch 3 at q = (1/11, 1/11, 0), ×6, 54 cm⁻¹, 4.1 km/s, 2.2 ps, 1.4%. The modes nearest Γ also stand for the longer waves that the mesh misses, so their shares, and those of the lowest frequencies, depend on the mesh. The four-phonon rates are sampled at random, so the lifetime and share of a mode that is scattered mostly that way can be far off.", "It would be 57% higher without four-phonon scattering, the same with one isotope of each element, and 1% lower by relaxation times, which treat every collision as resisting the flow. Tunnelling between modes gives 37% of it, or 0.43 W/(m K), which is left out of the shares of the heat above. Our own correction for the longest sound waves, which phono3py's mesh samples poorly, gives 8% of the conductivity. In grains of 100 nm, whose walls scatter every phonon, it is 1.10 W/(m K), or 94% as much. That includes 0.43 W/(m K) of tunnelling, which was calculated again with the walls' scattering added to the modes' widths. Of the heat in those grains, tunnelling aside, half is carried below 58 cm⁻¹ and nine tenths below 235, and the lowest three branches carry 78%. Tunnelling isn't calculated again for the mean values without four-phonon scattering and with one isotope of each element, but is held at 0.43 W/(m K).", "By the fitted force constants, the lowest optical mode at Γ is 112 cm⁻¹, moving the atoms mostly perpendicular to c, with 58% of its kinetic energy on O, 23% on F and 19% on S; and the lowest mode of the waves that double the cell, at A, is 39 cm⁻¹, moving the atoms mostly perpendicular to c, with 43% of its kinetic energy on O, 25% on S and 24% on Co. Under 40 cm⁻¹ the fit can be off by tens of cm⁻¹, and can hide a weak instability. A mode can be low because its atoms are heavy, so these shares needn't show which atom is held most loosely.", "At 600 K its phonons are strongly damped. Heat then also shifts their frequencies, which is left out, and can change the value by a third or more. The widths and the four-phonon share may be too high, and the conductivity too low, since the crystal has stiff bonds, with phonons up to 1341 cm⁻¹, and where such bonds swing, as in a molecular ion, this method can overstate four-phonon scattering.", "A separate calculation of its harmonic spectrum, by frozen waves, found no imaginary mode at its own wavevectors.", "The remaining notes are on the crystal's structure and ground state.", "The magnetic order is undecided, since the lowest states are too close to rank with confidence."]}, "run_times": {"this_property": ["Drawing of randomly displaced supercells: 2 s on 4 vCPUs (AMD EPYC).", "r²SCAN+U+rVV10 single point, 124 runs (spin-polarised): from 10 s (33 atoms, 2×2×2 k-mesh) to 57 s (44 atoms, 2×2×2 k-mesh) on 16 vCPUs, summing to 42 min.", "r²SCAN+U+rVV10 single point, 8 runs (33 atoms, 6 k-points, spin-polarised): 26 to 40 s each on 4 vCPUs (AMD EPYC), summing to 4.0 min.", "PBEsol+U single point, 4 runs (11 atoms, spin-polarised): from 6 s (36 k-points, light settings) to 7 s (81 k-points) on 4 vCPUs (AMD EPYC), summing to 26 s.", "PBEsol+U search for the lowest filling of the orbitals, 2 runs (11 atoms, 18 k-points, spin-polarised, light settings): 4 to 9 s each on 4 vCPUs (AMD EPYC).", "PBEsol+U relaxation, 2 runs (11 atoms, spin-polarised): 10 s (75 k-points, 2 steps) and 33 s (81 k-points, 15 steps) on 4 vCPUs (AMD EPYC).", "PBEsol+U relaxation (11 atoms, 288 k-points, spin-polarised, 2 steps): 12 s on 16 vCPUs (AMD EPYC).", "PBEsol+U single point with band energies (11 atoms, 288 k-points, bands at 72 k-points, spin-polarised): 10 s on 16 vCPUs (AMD EPYC).", "PBEsol+U single point with band energies (11 atoms, 288 k-points, bands at 14 k-points, spin-polarised): 17 s on 4 vCPUs (AMD EPYC).", "PBEsol+U DFPT permittivity and Born charges with their ground state (11 atoms, 75 k-points, further k-points of its own for the field's response, spin-polarised): 44 s on 16 vCPUs (AMD EPYC).", "phono3py and FourPhonon, phonon Boltzmann transport with three-phonon scattering and randomly sampled four-phonon processes, after a fit of force constants to given forces (11 atoms, 847 three-phonon q-points): 7.7 min on 16 vCPUs (AMD EPYC).", "Together these used 14 vCPU-hours."]}}